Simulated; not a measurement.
{"formula": "Pa2H2SeS", "space_group": "P-3m1", "property": "magnetic ground state among collinear orders", "method": {"name": "r²SCAN", "program": "dft", "known_error": "On compounds of Ce, Yb and the actinides in our tests, it told rightly whether a magnet has a net moment or is an antiferromagnet in 29 of 41, and gave moments to 30 of 43 that have no magnetic order. Its competing phases and elements may have used any of our builds. Put on one zero, their energies agreed within 0.13 meV per atom in nine of ten, but about one magnetic run in fifty ended in another state."}, "notes": ["The moments are spins alone, and a site's is that within a sphere whose radius is about 0.4 of its atom's shortest bond.", "The values with spin–orbit coupling rest on a further run, with no atom moved and the spins started along c. All the others leave it out.", "Few compounds of Pa have been made, so a missing competing phase is likelier than usual.", "A partly filled 5f shell has several states in r²SCAN, and a calculation can end in one that is up to 0.1 eV per atom above the lowest, with another gap and another ranking of the magnetic orders. In our tests, r²SCAN's volumes for metals with moments on uranium, plutonium or americium ran from 6% too small to 15% too large.", "DFT can miss strong correlation in the 5f bands of protactinium, so the real states at the Fermi level may be quite different.", "r²SCAN can give a metal moments that are too large, or that the real one lacks, and can choose the wrong order."], "caution": "Some of these results are doubtful; see the notes after them.", "structure": {"cell": {"a": 3.845, "c": 7.714}, "sites": [["Pa", "2d", "1/3", "2/3", 0.2681], ["H", "2d", "1/3", "2/3", 0.7451], ["Se", "1a", 0, 0, 0], ["S", "1b", 0, 0, 0.5]], "relaxed_in": "r²SCAN", "starting_structure": "a calculated one from the Alexandria database"}, "values": {"magnetic_order": "antiferromagnetic", "kind_of_order_is_decided_in_this_method": false, "net_moment_μB_per_formula_unit": 0.0, "site_moments_μB": {"Pa": [0.85, -0.85]}, "with_spin_orbit": {"sizes_of_spin_moments_μB": {"Pa": 0.77}}, "without_it_on_the_same_k_points": {"sizes_of_spin_moments_μB": {"Pa": 0.85}}, "list_of_orders": [{"order": "parallel spins", "energy_meV_per_magnetic_atom": 0}, {"order": "the ground state's order (spins opposed in none of the Pa–Pa pairs at 3.85 Å, all at 4.18 Å, none at 4.67 Å, all at 5.68 Å and none at 6.06 Å)", "energy_meV_per_magnetic_atom": 2.7}, {"order": "spins opposed in none of the Pa–Pa pairs at 3.85 Å, all at 4.18 Å, all at 4.67 Å, all at 5.68 Å and all at 6.06 Å", "energy_meV_per_magnetic_atom": 7.3}, {"order": "spins opposed in none of the Pa–Pa pairs at 3.85 Å, none at 4.18 Å, all at 4.67 Å, none at 5.68 Å and all at 6.06 Å", "energy_meV_per_magnetic_atom": 18.1}]}, "ground_state": {"method": "r²SCAN", "program": "dft", "energy_above_hull_meV_per_atom": 0}, "notes_on_the_results": {"notes": ["By their coarse meshes of k-points, the list's energies can be several meV off.", "The moments on protactinium are the spins alone, without the orbital moment, which opposes the spin and is usually as large or larger. The real moments on protactinium, and their order, may be quite different, and in many such metals they vanish.", "The magnetic order is undecided, since the lowest states are too close to rank with confidence. One of them has a net moment of 3.0 μB per formula unit, and the values are for another. Spins are parallel out to 3.85 Å, and opposed in all of the Pa–Pa pairs at 4.21 Å and in none at 4.69 Å. The spins form (001) layers 3.6 to 4.1 Å apart, two up and two down. The pairs that Se or S bridges at over 140° are Pa–S–Pa at 5.70 Å (180°), all opposed; and Pa–Se–Pa at 6.07 Å (180°), all parallel.", "This is the lowest state found from eight collinear starts. The list's distances and energies, per Pa, are from rougher runs with fewer k-points, on one structure close to the final one. With the two compared states relaxed and with the full k-points, this state lies 0.7 meV per Pa below parallel spins. The list leaves out further states, from +77 up.", "Spin–orbit coupling takes the ground state's density of states at the Fermi level from 0.63 to 0.84 per eV per atom. So large a change may come from a sharp peak, and is then unreliable."]}}